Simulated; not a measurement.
{"formula": "RbSrInTe3", "space_group": "Cmcm", "property": "relaxed structure and formation energy", "method": {"name": "r²SCAN+rVV10", "program": "dft"}, "notes": ["A learned potential took the relaxation's first steps, and DFT finished it. No distortion of lower symmetry was looked for, except any that an order of spins or orbitals brings, so the crystal may be unstable against one.", "The values with spin–orbit coupling rest on a further run, with no atom moved. All the others leave it out.", "The hull is built from a list of measured and predicted phases of these elements, in the same method. Most of those were relaxed by a learned potential and then loosely by DFT, which in a few left the potential's cell as it was.", "A label such as Te1 counts that element's sites, in the structure's order.", "The formation energy is relative to bcc Rb, fcc Sr (ferromagnetic in r²SCAN+rVV10, unlike the real metal; the moments lower that metal by about 8 meV per Sr atom), fcc In and trigonal Te.", "Our list of phases has no other structure of this formula, so none was compared.", "Without spin–orbit coupling, a narrow gap in r²SCAN+rVV10 of a compound of Sb, Te, Hg or Tl can be too wide as well as too narrow.", "With spin–orbit coupling a gap in r²SCAN+rVV10 is usually too narrow, so it needn't be nearer the real one than the gap without."], "structure": {"cell": {"a": 4.628, "b": 16.003, "c": 12.654}, "sites": [["Rb", "4c", 0, 0.2543, 0.25], ["Sr", "4a", 0, 0, 0], ["In", "4c", 0, 0.5457, 0.25], ["Te", "4c", 0, 0.9338, 0.25], ["Te", "8f", 0, 0.3608, 0.5677]], "relaxed_in": "r²SCAN+rVV10", "before_relaxation": {"source": "a calculated one from the Open Quantum Materials Database", "space_group": "Cmcm", "cell": {"a": 4.667, "b": 16.589, "c": 12.873}, "sites": [["Rb", "4c", 0, 0.2525, 0.25], ["Sr", "4a", 0, 0, 0], ["In", "4c", 0, 0.5443, 0.25], ["Te", "4c", 0, 0.935, 0.25], ["Te", "8f", 0, 0.3651, 0.569]]}}, "values": {"formation_energy_eV_per_atom": -1.23, "energy_above_hull_meV_per_atom": 47, "cohesive_energy_eV_per_atom": 3.39, "band_gap_eV": 1.14, "gap_is_direct": true, "least_direct_gap_eV": 1.14, "density_g_per_cm3": 4.75, "volume_Å3_per_atom": 39.05, "magnetic_order": "none", "formation_energy_with_spin_orbit_eV_per_atom": -1.225, "band_gap_with_spin_orbit_eV": 0.98, "least_direct_gap_with_spin_orbit_eV": 0.98, "dimensions_of_bonding": 3, "is_polar": false, "nearest_neighbours_Å": {"In–Te": 2.75, "Sr–Te": 3.32, "Rb–Te": 3.69}, "neighbours": {"Rb": "8 Te (2 at 3.69, 4 at 3.75 and 2 at 4.37 Å) and 2 In at 4.06 Å [1 more Te at 5.13 Å]", "Sr": "6 Te (4 at 3.32 and 2 at 3.34 Å) [SrTe₆ octahedron]", "In": "4 Te (2 at 2.75 and 2 at 2.93 Å) [InTe₄ tetrahedron, angles 105 to 114°]", "Te1": "2 In at 2.93 Å (105° apart), 2 Sr at 3.34 Å and 2 Rb at 3.69 Å", "Te2": "1 In at 2.75 Å, 2 Sr at 3.32 Å and 3 Rb (2 at 3.75 and 1 at 4.37 Å)"}, "shortest_distances_of_other_pairs_Å": {"Sr–In": 3.99}, "lowest_mixture_of_other_formulas": [{"formula": "RbInTe2", "space_group": "I4/mcm", "share_of_atoms": 0.667, "formation_energy_eV_per_atom": -0.895, "structure_is_from": "the Materials Project"}, {"formula": "SrTe", "space_group": "Fm-3m", "share_of_atoms": 0.333, "formation_energy_eV_per_atom": -2.04, "structure_is_from": "the Materials Project"}], "energy_above_that_mixture_meV_per_atom": 47}, "notes_on_the_results": {"notes": ["Through its 6 Te, Sr shares edges with 2 Sr and 4 In, and corners with 2 Sr (Sr–Te–Sr 143°). Through its 4 Te, In shares edges with 4 Sr, and corners with 2 In (In–Te–In 105°). That count leaves out Rb.", "No moments survive from a start with parallel spins.", "The band gap is direct, at Γ."], "on_the_method": {"known_error": "On compounds with a large volume per atom in our tests, it missed measured formation enthalpies by 0.06 eV per atom and volumes by 1.7% on average. Its competing phases and elements may have used any of our builds. Put on one zero, their energies agreed within 0.13 meV per atom in nine of ten, but about one magnetic run in fifty ended in another state."}}, "run_times": {"relaxation_and_ground_state": ["The learned potential PET-MAD, first guess at the structure, which DFT may not use (12 atoms): 10 s on 4 vCPUs (Intel Xeon).", "r²SCAN+rVV10 single point, 2 runs (12 atoms): 14 s (20 k-points) and 25 s (24 k-points, spin-polarised) on 4 vCPUs (Intel Xeon).", "r²SCAN+rVV10 relaxation, 2 runs (12 atoms): 11 s (24 k-points, 8 steps) and 13 s (96 k-points, 2 steps) on 16 vCPUs.", "r²SCAN+rVV10 single point with band energies (12 atoms, 24 k-points, bands at 44 k-points): 17 s on 16 vCPUs (Intel Xeon).", "r²SCAN+rVV10 single point with band energies (12 atoms, 24 k-points, bands at 4 k-points): 17 s on 4 vCPUs (Intel Xeon).", "r²SCAN+rVV10+SOC single point with band energies, 2 runs (12 atoms, 20 k-points): 20 s (bands at 9 k-points) and 25 s (with a search for the band edges over many further k-points) on 16 vCPUs (Intel Xeon).", "Together these used 27 vCPU-minutes."]}}